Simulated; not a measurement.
{"formula": "AcTl2O", "space_group": "P4/nmm", "property": "relaxed structure and formation energy", "method": {"name": "r²SCAN+rVV10", "program": "our DFT code", "known_error": "On compounds with a large volume per atom in our tests, it missed measured formation enthalpies by 0.06 eV per atom and volumes by 1.7% on average."}, "notes": ["A learned potential took the relaxation's first steps, and DFT finished it. No distortion of lower symmetry was looked for, except any that an order of spins or orbitals brings, so the crystal may be unstable against one.", "The values with spin–orbit coupling rest on a further run, with no atom moved. All the others leave it out. In our tests on six compounds, our DFT code and VASP differed by 0.01 eV per atom on average in the coupling's effect on the formation energy.", "The hull is built from a list of measured and predicted phases of these elements, in the same method. Most of those were relaxed by a learned potential and then loosely by DFT, which in a few left the potential's cell as it was.", "Without spin–orbit coupling, which lowers free atoms of Tl, Pb, Bi and Po, the cohesive energy is too high.", "The states at the Fermi level are averaged over about 0.1 eV.", "A label such as Tl1 counts that element's sites, in the structure's order.", "The formation energy is relative to fcc Ac, hcp Tl and O₂ molecules.", "Our list of phases has no other structure of this formula, so none was compared.", "Actinium has no stable isotope, so this crystal is radioactive."], "values": {"formation_energy_eV_per_atom": -1.706, "energy_above_hull_meV_per_atom": 0, "cohesive_energy_eV_per_atom": 4.55, "band_gap_eV": 0.0, "states_at_fermi_level_per_eV_per_atom": 0.29, "unenhanced_sommerfeld_coefficient_mJ_per_K2_per_mol_of_atoms": 0.69, "density_g_per_cm3": 10.46, "volume_Å3_per_atom": 25.88, "magnetic_order": "none", "formation_energy_with_spin_orbit_eV_per_atom": -1.731, "band_gap_with_spin_orbit_eV": 0.0, "states_at_fermi_level_with_spin_orbit_per_eV_per_atom": 0.24, "dimensions_of_bonding": 3, "is_polar": false, "nearest_neighbours_Å": {"Ac–O": 2.46, "Tl–Tl": 3.12}, "neighbours": {"Ac": "4 O at 2.46 Å, 5 Tl (1 at 3.70 and 4 at 3.75 Å) and 4 Ac at 3.92 Å", "Tl1": "9 Tl (1 at 3.12, 4 at 3.31 and 4 at 3.43 Å) and 1 Ac at 3.70 Å", "Tl2": "5 Tl (1 at 3.12 and 4 at 3.31 Å) and 4 Ac at 3.75 Å", "O": "4 Ac at 2.46 Å [OAc₄ tetrahedron, angles 105 to 118°]"}, "lowest_mixture_of_other_formulas": [{"formula": "TlAcO", "space_group": "P4/nmm", "share_of_atoms": 0.75, "formation_energy_eV_per_atom": -2.237, "structure_is_from": "Alexandria"}, {"formula": "Tl", "share_of_atoms": 0.25}], "energy_above_that_mixture_meV_per_atom": -28}, "structure": {"origin_choice": 2, "cell": {"a": 4.219, "c": 11.628}, "sites": [["Ac", "2c", 0.25, 0.25, 0.109], ["Tl", "2c", 0.25, 0.25, 0.4275], ["Tl", "2c", 0.25, 0.25, 0.6954], ["O", "2a", 0.75, 0.25, 0]], "relaxed_in": "r²SCAN+rVV10", "before_relaxation": {"source": "a guess, made by putting other elements into another crystal's structure, and relaxing or resizing it with learned potentials", "space_group": "P4/nmm", "origin_choice": 2, "cell": {"a": 4.245, "c": 11.661}, "sites": [["Ac", "2c", 0.25, 0.25, 0.1068], ["Tl", "2c", 0.25, 0.25, 0.4251], ["Tl", "2c", 0.25, 0.25, 0.6947], ["O", "2a", 0.75, 0.25, 0]]}}, "notes_on_the_results": {"notes": ["Through its 4 O, Ac shares edges with 4 Ac, and corners with 4 Ac (Ac–O–Ac 118°). That count leaves out Tl.", "The relaxed crystal is itself among the listed phases, one built by analogy with a form of AcHg₂O.", "No moments survive from a start with parallel spins."]}, "run_times": {"relaxation_and_ground_state": ["The learned potential PET-MAD, first guess at the structure, which DFT may not use (8 atoms): 11 s on 4 vCPUs (AMD EPYC).", "Our DFT code, r²SCAN+rVV10 single point, 4 runs (8 atoms): from 18 s (144 k-points, light settings) to 61 s (50 k-points, spin-polarised) on 4 vCPUs (Intel Xeon), summing to 2.6 min.", "Our DFT code, r²SCAN+rVV10 relaxation (8 atoms, 196 k-points, 5 steps): 51 s on 16 vCPUs (Intel Xeon).", "Our DFT code, r²SCAN+rVV10 single point with band energies (8 atoms, 256 k-points, bands at 121 k-points): 28 s on 16 vCPUs (Intel Xeon).", "Our DFT code, r²SCAN+rVV10 single point with density of states (8 atoms, 147 k-points, 1,176-point k-mesh for the density of states): 8 s on 16 vCPUs (AMD EPYC).", "Our DFT code, r²SCAN+rVV10+SOC single point with density of states (8 atoms, 147 k-points, 1,176-point k-mesh for the density of states): 2.2 min on 16 vCPUs (Intel Xeon).", "Together these used 70 vCPU-minutes."]}}